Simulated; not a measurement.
{"formula": "AgPdO2", "space_group": "Pmmm", "property": "electric field gradients and quadrupole couplings", "method": {"name": "r²SCAN", "program": "dft", "known_error": "In our tests on 74 crystals, 83 quadrupole couplings of various elements lay typically 10% from the measured ones, and within 25% four times in five, though small ones can be far off."}, "notes": ["The gradients are for atoms at rest. Vzz is the tensor's principal value of largest size. A coupling is the size of eQVzz/h, for the isotope's tabulated quadrupole moment Q (Stone, IAEA, INDC(NDS)-0833, 2021)."], "caution": "Some of these results are doubtful; see the notes after them.", "values": {"sites": {"Ag": {"Vzz_1e21_V_per_m2": 12.0, "asymmetry": 0.47}, "Pd": {"Vzz_1e21_V_per_m2": null}, "O": {"Vzz_1e21_V_per_m2": 1.32, "asymmetry": 0.16, "Vzz_axis": "along b", "isotope": "17O", "quadrupole_coupling_size_MHz": 0.818, "highest_NQR_line_MHz": 0.244}}}, "structure": {"cell": {"a": 2.998, "b": 3.356, "c": 5.417}, "sites": [["Ag", "1a", 0, 0, 0], ["Pd", "1h", 0.5, 0.5, 0.5], ["O", "2r", 0, 0.5, 0.2536]], "relaxed_in": "r²SCAN", "starting_structure": "a calculated one from the Alexandria database"}, "ground_state": {"method": "r²SCAN", "program": "dft", "energy_above_hull_meV_per_atom": 38, "magnetic_order": "none"}, "notes_on_the_results": {"notes": ["In 10²¹ V/m², Vzz comes out as −7.67 (asymmetry 0.33) at Pd. That isn't given as a value, since it's what is left of large parts that cancel, on which our codes have disagreed.", "By Löwdin's projections, O's p orbital along the axis of Vzz holds 1.64 electrons, and the two across it 1.65 each on average. These counts move charge from anions to cations, so they compare only between sites with like neighbours, and to about 0.03 electron. In our tests an imbalance of under 0.2 electron followed the gradient poorly.", "At Ag, a coarser mesh of k-points may change the gradient by up to a quarter, or by 0.04 × 10²¹ V/m² where it is small.", "The remaining notes are on the crystal's structure and ground state.", "The crystal lies 38 meV per atom above another structure of this formula, one from the Materials Project in space group P2/m."]}, "run_times": {"this_property": ["r²SCAN single point with electric field gradients, 2 runs (4 atoms): 12 s (7,040 k-points) and 43 s (18,000 k-points) on 16 vCPUs (Intel Xeon).", "r²SCAN single point (4 atoms, 3,780 k-points): 26 s on 4 vCPUs (Intel Xeon).", "Together these used 16 vCPU-minutes."]}}